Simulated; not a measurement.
{"formula": "SnV3O8", "space_group": "P1", "property": "band gap and magnetic moments under pressure", "method": {"name": "r²SCAN+U (U = 1 eV on V), from cells of slightly less and more volume with the shape and atoms relaxed, at 0 K", "program": "dft", "known_error": "In our tests of r²SCAN on nine mostly stiff crystals without moments, the gap's dE/d ln V was on average 1.0 eV from the measured one and its dE/dP 7 meV per GPa, though a soft crystal's error per GPa can be many times that, and those tests say nothing of a magnet's slopes."}, "notes": ["The slopes leave out spin–orbit coupling, which can change them.", "The remaining notes are on the crystal's structure and ground state.", "r²SCAN+U can choose the wrong magnetic order, or give one to a crystal that really has none.", "A U can give moments to a compound with one d electron that really has none, as it does the metal SrVO₃, and VO₂, whose ions really pair.", "With a U, an order of the d orbitals can distort a crystal far more than it really does."], "caution": "Some of these results are doubtful; see the notes after them.", "values": {"gap_slope_with_pressure_meV_per_GPa": null, "gap_slope_with_log_volume_eV": null, "least_direct_gap_slope_with_log_volume_eV": null, "log_moment_slope_with_log_volume": null, "hydrostatic_bulk_modulus_GPa": null}, "structure": {"cell": {"a": 4.539, "b": 4.972, "c": 5.483, "alpha": 90.22, "beta": 90.04, "gamma": 90.85}, "sites": [["Sn", "1a", 0, 0, 0], ["V", "1a", 0.0062, 0.4904, 0.6553], ["V", "1a", 0.5017, 0.9858, 0.4983], ["V", "1a", 0.5078, 0.4944, 0.1701], ["O", "1a", 0.2358, 0.837, 0.7012], ["O", "1a", 0.2394, 0.3549, 0.9584], ["O", "1a", 0.2688, 0.3345, 0.4665], ["O", "1a", 0.2948, 0.8274, 0.221], ["O", "1a", 0.7221, 0.1822, 0.234], ["O", "1a", 0.7328, 0.6705, 0.454], ["O", "1a", 0.7736, 0.1721, 0.709], ["O", "1a", 0.7741, 0.6469, 0.9473]], "relaxed_in": "r²SCAN+U (U = 1 eV on V)", "starting_structure": "a calculated one from the Alexandria database"}, "ground_state": {"method": "r²SCAN+U", "program": "dft", "energy_above_hull_meV_per_atom": 32, "band_gap_eV": 0.79, "band_gap_with_spin_orbit_eV": 0.79, "magnetic_order": "ferromagnetic"}, "notes_on_the_results": {"notes": ["Under pressure the cell has a strain that costs next to nothing, so no slope is given.", "A small strain leads to a lower energy, so the structure may be unstable, and these results are for it with its symmetry kept.", "The remaining notes are on the crystal's structure and ground state.", "The crystal's relaxation began in space group P2 with 12 atoms in the primitive cell, and didn't keep that symmetry."]}, "run_times": {"this_property": ["r²SCAN+U relaxation in a fixed cell, 7 runs (12 atoms, 300 k-points, spin-polarised): from 1.8 min (1 step) to 50 min (32 steps) on 16 vCPUs, summing to 90 min."]}}